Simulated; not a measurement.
{"material": "amorphous SiO₂/largely crystalline HfO₂ with an oxide layer of Ca, at 3.6×10¹⁴ cations/cm²", "family": "thinner and thicker dipole layers between amorphous silica and largely crystalline hafnia", "design": {"dopant": "Ca", "codopant": null, "share": 50, "cations": 4}, "added_cations_1e14_per_cm2": {"Ca": 3.63}, "method": "Learned potentials made this structure. NEP89 quenched the two films, and PET-MAD relaxed them, and then, with every mass set to 25 u, melted the middle of the stack at 5000 K, held it at 3200 K for 4.5 ps, cooled it to 1400 K in 9 ps and then to 100 K, and relaxed it. r²SCAN at 500 eV (PAW, Γ point, dipole correction) then relaxed it for up to 12 steps, towards 0.12 eV/Å. Atoms tagged 0 stayed where the potentials put them, and those tagged 2 moved as one body. The undoped stacks' and crystalline oxides' values were calculated beforehand in the DFT code, with the same PAW files. A threshold shift is the vacuum step of a blank, which is the same stack with a layer of HfO₂, less this stack's. The blank's layer has as many cations as this one. What HSE06 adds to the blank is taken from a blank with eight. No cell was tested for whether bonds still join the silica to the hafnia.", "check_against_measurements": "At this dose the method failed its check. With La, Al and Y, mean shifts from the blank were 0.165 V off, where predicting no shift gives 0.166, though the three came out in the measured order. From the stack with no layer, which wasn't the check's zero, they were 0.05 V off. The measured values were interpolated or scaled from other doses, and the other elements and quantities are unchecked at this one. No measured shift was compared for Ca.", "limits": "There is no silicon channel, gate metal or fixed charge, and the layer was put at the interface by hand. The potentials have no explicit long-range electrostatics. PET-MAD's energies favour large dipoles more than r²SCAN's do, so it probably exaggerates differences between layers. The slab's free faces can set its gap. The melt's height is fixed by an assumed volume for each oxide, which the added thickness mostly repeats.", "note": "This is one small glass. Its step scatters from glass to glass by 0.6 to 1.2 V, depending on the layer, so only the mean of many is a prediction. A state's shares are as the DFT code divides it among the atoms, and another division would give other shares.", "zero_of_the_shifts": "The blank only adds HfO₂ to HfO₂, which should shift nothing, yet its vacuum step lies 0.21 ± 0.05 V from that of the stack with no layer, for an unknown cause. So the zero of these shifts is unsure by about that much, and those from the blank were mostly more negative than the measured ones.", "threshold_shift_of_all_cells_V": {"mean": -0.455, "standard_error": 0.08, "cells": 128, "mean_from_the_stack_with_no_layer": -0.241}, "r2SCAN": {"vacuum_step_hafnia_less_silica_eV": -0.592, "slab_gap_eV": 4.419, "highest_filled_state_shares": {"O": 0.95, "Si": 0.0, "Hf": 0.04, "Ca": 0.0}, "lowest_empty_state_shares": {"O": 0.57, "Si": 0.06, "Hf": 0.31, "Ca": 0.06}, "threshold_shift_V": -0.855, "largest_force_left_eV_per_angstrom": 0.085, "dopants": {"Ca": {"effective_coordination_number": 4.7, "oxygen_bond_angstrom": 2.349, "share_of_its_oxygens_on_Si": 0.2, "share_of_its_oxygens_on_Hf": 0.8}}, "Si_O_Si_bridges": 44, "oxygens_on_one_Si": 7, "O_O_bonds": 0}, "structure_from_the_learned_potentials": {"cell_angstrom": [10.5, 10.5, 27.0], "elements": "O Si O O O O Si O O O Si O O Si O O Si Si Si O O Si O O O Si Si O Si O O O Si O O Si Si O O Si O Si O Si O O O O Si Si O O Si O O Si O O Si O O O O O O O Si O O O Si O O O Hf O O O O O Hf O O Hf O O Hf O O O Hf O O O Hf O O O Hf O Hf O O O O O O O O O O O Hf O O Hf Hf Hf O O Hf O O Hf Hf Hf Hf Hf Hf Hf O O O Hf Hf Hf O O O O O O Hf O O Ca O Ca Ca O O Ca", "tags": "01001000101100110111010010110011010010011000100000010010000101110110111111221222111211221221211221211122211212222211212222212122211111112111121211111111", "positions_angstrom": [[7.891, 5.193, 6.145], [9.33, 1.888, 10.184], [6.822, 0.282, 7.874], [1.609, 0.13, 7.825], [1.85, 1.524, 10.103], [0.536, 1.276, 5.704], [8.693, 3.921, 6.809], [8.406, 7.182, 7.846], [4.112, 8.481, 11.616], [0.491, 7.145, 7.738], [8.873, 4.742, 9.926], [7.8, 1.771, 9.682], [2.058, 3.404, 5.195], [9.74, 7.282, 8.785], [9.742, 6.12, 9.918], [6.921, 8.835, 9.856], [4.563, 2.6, 8.083], [3.748, 6.888, 11.496], [2.463, 2.616, 13.549], [7.441, 5.189, 10.595], [5.439, 8.671, 7.578], [10.022, 9.508, 11.003], [3.94, 5.146, 5.056], [1.858, 6.798, 5.465], [1.746, 4.85, 8.922], [4.308, 0.776, 5.755], [6.619, 5.774, 11.883], [0.928, 9.191, 11.583], [6.03, 9.64, 8.728], [7.02, 7.79, 5.672], [6.109, 10.002, 12.002], [3.772, 0.682, 11.686], [7.302, 1.797, 8.141], [9.808, 8.746, 9.533], [4.41, 7.724, 5.31], [0.564, 7.515, 6.142], [7.192, 8.816, 11.475], [9.622, 7.086, 5.514], [4.414, 2.258, 5.006], [3.19, 2.029, 10.839], [9.694, 0.689, 11.198], [1.221, 1.483, 8.627], [6.127, 2.892, 8.181], [3.434, 6.524, 5.792], [7.049, 4.996, 13.201], [3.928, 3.719, 7.129], [5.436, 10.142, 5.397], [4.317, 1.161, 7.346], [8.194, 6.815, 6.266], [3.628, 3.622, 5.54], [8.135, 2.38, 6.857], [3.616, 1.77, 14.325], [0.884, 2.815, 6.124], [3.536, 6.479, 7.402], [10.128, 1.538, 8.831], [1.424, 10.497, 6.203], [8.848, 4.271, 8.37], [2.868, 0.084, 5.467], [5.616, 8.594, 5.961], [9.492, 3.432, 10.729], [0.703, 9.109, 5.884], [6.824, 7.402, 12.179], [2.204, 4.028, 14.296], [4.8, 10.192, 9.618], [10.112, 3.799, 6.036], [4.098, 2.589, 9.635], [2.706, 5.994, 8.709], [1.507, 2.741, 7.64], [5.001, 5.843, 11.584], [8.702, 9.061, 11.884], [4.658, 9.921, 11.195], [3.209, 6.83, 9.972], [5.241, 0.646, 16.32], [6.577, 5.834, 18.381], [10.152, 0.631, 20.465], [8.405, 10.015, 20.178], [9.18, 3.518, 15.059], [6.653, 9.693, 21.989], [8.403, 7.291, 19.986], [8.4, 2.042, 19.978], [10.113, 4.711, 16.36], [5.67, 5.353, 15.512], [0.754, 6.37, 15.654], [4.901, 8.545, 21.567], [10.195, 0.867, 18.38], [6.762, 9.724, 14.712], [1.401, 8.547, 21.57], [1.401, 4.768, 20.18], [6.377, 8.007, 16.89], [4.901, 10.016, 20.175], [8.401, 3.292, 21.564], [6.762, 0.728, 18.35], [8.402, 4.766, 20.178], [2.815, 6.645, 12.795], [8.094, 6.994, 17.709], [3.153, 2.0, 21.934], [3.156, 7.251, 21.943], [6.879, 3.051, 17.021], [6.652, 5.88, 20.469], [3.191, 1.236, 18.226], [10.412, 10.055, 16.623], [0.093, 9.886, 14.728], [4.899, 4.768, 20.179], [6.648, 7.252, 21.937], [6.651, 2.0, 21.932], [8.345, 5.732, 16.215], [4.281, 3.77, 17.45], [4.898, 7.292, 19.983], [3.491, 6.722, 15.964], [4.899, 2.042, 19.978], [10.148, 1.999, 21.937], [1.401, 10.017, 20.177], [3.151, 0.631, 20.463], [1.398, 7.294, 19.988], [8.807, 8.844, 17.226], [8.42, 2.044, 17.853], [8.403, 8.544, 21.568], [2.363, 5.909, 14.589], [3.15, 9.693, 21.99], [1.398, 2.044, 19.98], [4.9, 3.292, 21.564], [10.153, 9.691, 21.993], [10.149, 7.249, 21.946], [1.518, 6.904, 17.638], [10.151, 5.882, 20.472], [1.337, 2.404, 17.874], [1.4, 3.295, 21.566], [6.653, 0.629, 20.462], [3.15, 5.883, 20.471], [7.058, 9.886, 16.638], [1.467, 8.82, 17.235], [3.159, 6.135, 18.402], [1.229, 1.178, 16.36], [7.134, 4.02, 14.991], [4.852, 5.62, 17.305], [5.079, 2.062, 17.832], [6.651, 4.441, 21.992], [9.859, 3.392, 17.884], [8.621, 0.78, 16.273], [6.58, 2.259, 14.219], [10.14, 6.218, 18.162], [10.151, 4.44, 21.994], [5.327, 0.654, 14.245], [3.149, 4.441, 21.994], [3.03, 3.066, 12.038], [9.585, 1.387, 14.056], [1.51, 4.202, 17.013], [1.901, 10.017, 13.304], [3.079, 10.301, 16.377], [4.005, 9.541, 14.396], [1.166, 1.715, 13.338], [5.496, 7.725, 14.695]]}, "structure_after_r2SCAN": {"cell_angstrom": [10.5, 10.5, 27.0], "elements": "O Si O O O O Si O O O Si O O Si O O Si Si Si O O Si O O O Si Si O Si O O O Si O O Si Si O O Si O Si O Si O O O O Si Si O O Si O O Si O O Si O O O O O O O Si O O O Si O O O Hf O O O O O Hf O O Hf O O Hf O O O Hf O O O Hf O O O Hf O Hf O O O O O O O O O O O Hf O O Hf Hf Hf O O Hf O O Hf Hf Hf Hf Hf Hf Hf O O O Hf Hf Hf O O O O O O Hf O O Ca O Ca Ca O O Ca", "tags": "01001000101100110111010010110011010010011000100000010010000101110110111111221222111211221221211221211122211212222211212222212122211111112111121211111111", "positions_angstrom": [[7.891, 5.193, 6.145], [9.324, 1.9, 10.186], [6.822, 0.282, 7.874], [1.609, 0.13, 7.825], [1.859, 1.517, 10.095], [0.536, 1.276, 5.704], [8.693, 3.921, 6.809], [8.406, 7.182, 7.846], [4.137, 8.517, 11.579], [0.491, 7.145, 7.738], [8.87, 4.756, 9.916], [7.799, 1.777, 9.679], [2.058, 3.404, 5.195], [9.74, 7.282, 8.785], [9.761, 6.12, 9.913], [6.931, 8.831, 9.83], [4.563, 2.6, 8.083], [3.73, 6.942, 11.431], [2.425, 2.693, 13.48], [7.422, 5.239, 10.506], [5.439, 8.671, 7.578], [10.021, 9.51, 10.992], [3.94, 5.146, 5.056], [1.858, 6.798, 5.465], [1.756, 4.846, 8.936], [4.308, 0.776, 5.755], [6.584, 5.805, 11.792], [0.93, 9.204, 11.569], [6.03, 9.64, 8.728], [7.02, 7.79, 5.672], [6.127, 10.045, 11.949], [3.794, 0.734, 11.669], [7.302, 1.797, 8.141], [9.807, 8.75, 9.518], [4.41, 7.724, 5.31], [0.564, 7.515, 6.142], [7.185, 8.834, 11.45], [9.622, 7.086, 5.514], [4.414, 2.258, 5.006], [3.185, 2.064, 10.823], [9.678, 0.689, 11.19], [1.221, 1.483, 8.627], [6.127, 2.892, 8.181], [3.434, 6.524, 5.792], [7.019, 5.002, 13.082], [3.928, 3.719, 7.129], [5.436, 10.142, 5.397], [4.317, 1.161, 7.346], [8.194, 6.815, 6.266], [3.628, 3.622, 5.54], [8.135, 2.38, 6.857], [3.595, 1.867, 14.24], [0.884, 2.815, 6.124], [3.536, 6.479, 7.402], [10.129, 1.553, 8.835], [1.424, 10.497, 6.203], [8.848, 4.271, 8.37], [2.868, 0.084, 5.467], [5.616, 8.594, 5.961], [9.466, 3.445, 10.731], [0.703, 9.109, 5.884], [6.79, 7.425, 12.142], [2.132, 4.105, 14.205], [4.804, 10.217, 9.599], [10.112, 3.799, 6.036], [4.098, 2.609, 9.624], [2.689, 6.009, 8.702], [1.507, 2.741, 7.64], [4.979, 5.888, 11.446], [8.7, 9.048, 11.855], [4.662, 9.964, 11.178], [3.129, 6.927, 9.931], [5.252, 0.732, 16.222], [6.624, 5.914, 18.252], [10.185, 0.733, 20.332], [8.438, 10.117, 20.045], [9.185, 3.587, 14.926], [6.686, 9.795, 21.857], [8.436, 7.393, 19.853], [8.433, 2.143, 19.846], [10.138, 4.78, 16.215], [5.688, 5.451, 15.401], [0.774, 6.453, 15.549], [4.935, 8.647, 21.434], [10.219, 0.951, 18.238], [6.75, 9.807, 14.606], [1.434, 8.649, 21.438], [1.434, 4.87, 20.048], [6.382, 8.088, 16.784], [4.934, 10.118, 20.042], [8.434, 3.394, 21.432], [6.793, 0.819, 18.222], [8.436, 4.868, 20.045], [2.813, 6.691, 12.729], [8.136, 7.068, 17.583], [3.186, 2.102, 21.801], [3.19, 7.353, 21.81], [6.905, 3.136, 16.897], [6.685, 5.982, 20.336], [3.222, 1.321, 18.111], [10.418, 10.136, 16.483], [0.021, 9.98, 14.587], [4.933, 4.87, 20.046], [6.682, 7.354, 21.805], [6.684, 2.102, 21.799], [8.37, 5.801, 16.087], [4.33, 3.877, 17.329], [4.931, 7.394, 19.85], [3.529, 6.831, 15.852], [4.933, 2.144, 19.845], [10.181, 2.101, 21.804], [1.434, 10.119, 20.045], [3.184, 0.733, 20.33], [1.432, 7.396, 19.855], [8.823, 8.914, 17.075], [8.448, 2.125, 17.726], [8.436, 8.646, 21.436], [2.385, 5.972, 14.524], [3.184, 9.795, 21.858], [1.431, 2.146, 19.848], [4.933, 3.394, 21.431], [10.186, 9.793, 21.861], [10.182, 7.351, 21.814], [1.524, 6.98, 17.544], [10.184, 5.984, 20.339], [1.364, 2.465, 17.733], [1.433, 3.396, 21.434], [6.687, 0.731, 20.33], [3.184, 5.984, 20.338], [7.071, 9.961, 16.524], [1.453, 8.879, 17.098], [3.182, 6.226, 18.273], [1.296, 1.205, 16.24], [7.145, 4.096, 14.909], [4.888, 5.74, 17.201], [5.101, 2.168, 17.716], [6.684, 4.542, 21.859], [9.889, 3.469, 17.732], [8.633, 0.86, 16.146], [6.585, 2.327, 14.136], [10.155, 6.287, 18.044], [10.184, 4.542, 21.861], [5.305, 0.75, 14.173], [3.183, 4.542, 21.861], [3.011, 3.14, 11.976], [9.521, 1.463, 13.924], [1.545, 4.268, 16.874], [1.875, 10.11, 13.282], [3.132, 10.291, 16.365], [3.993, 9.63, 14.32], [1.136, 1.79, 13.236], [5.498, 7.808, 14.594]]}, "run_times": ["melt and quench of 2 cells with the learned potential PET-MAD, 64 runs (152 atoms): 1,801 to 5,402 s each on 4 vCPUs (AMD EPYC, Intel Xeon).", "r²SCAN relaxation, 128 runs (152 atoms): 85 to 883 s each on 16 vCPUs (AMD EPYC, Intel Xeon).", "HSE06 single point, 4 runs (152 atoms): 352 to 643 s each on 16 vCPUs (AMD EPYC, Intel Xeon)."]}